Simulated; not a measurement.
{"formula": "URhSn", "space_group": "P-62m", "property": "Mössbauer parameters", "of": {"nucleus": "119Sn"}, "method": {"name": "r²SCAN", "program": "dft", "known_error": "In our tests its isomer shifts missed 27 measured ones by 0.12 mm/s on average, and its splittings were typically a quarter off, and too large for tin(II)."}, "notes": ["The parameters are for atoms at rest. Velocities are for the γ ray of 23.87 keV. The splitting has the sign of eQVzz, for the excited level's tabulated quadrupole moment Q of −132 mb (Stone, IAEA, INDC(NDS)-0833, 2021).", "The hyperfine field rests on the calculated magnetic order, leaves out its orbital and dipolar parts, and isn't given as a value. At Sb in Pd₂MnSb it was 15% too large (Phys. Rev. C 13, OSTI 7362589).", "The isomer shift is against CaSnO₃ or SnO₂, from the density at the nucleus by a straight line that is fitted to the measured shifts of 27 sites. How well it ranks similar crystals hasn't been tested.", "Spin–orbit coupling is left out, which can move the gradients at and beside U and Sn. In our tests it moved some heavy elements' by next to nothing, and Bi's in Bi₂Se₃ by over half.", "The gradients are those of the magnetic state, whose order, uneven filling of the orbitals or slight distortion can give a site a gradient or an asymmetry that the structure's symmetry forbids.", "A range runs over a site's atoms, which the magnetic state makes differ.", "The remaining notes are on the crystal's structure and ground state.", "A partly filled 5f shell has several states in r²SCAN, and a calculation can end in one that is up to 0.1 eV per atom above the lowest, with another gap and another ranking of the magnetic orders. In our tests, r²SCAN's volumes for metals with moments on uranium ran from 4% too small to 7% too large.", "DFT can miss strong correlation in the 5f bands of uranium, so the real states at the Fermi level may be quite different.", "r²SCAN can give a metal moments that are too large, or that the real one lacks, and can choose the wrong order."], "caution": "The crystal's structure or ground state is in some doubt; see the notes after the results.", "structure": {"cell": {"a": 7.388, "c": 4.072}, "sites": [["U", "3f", 0.4153, 0, 0], ["Rh", "1a", 0, 0, 0], ["Rh", "2d", "1/3", "2/3", 0.5], ["Sn", "3g", 0.7487, 0, 0.5]], "relaxed_in": "r²SCAN", "starting_structure": "a calculated one from the Materials Project"}, "values": {"sites": {"Sn": {"isomer_shift_mm_per_s": 1.71, "quadrupole_splitting_mm_per_s": -0.77, "Vzz_1e21_V_per_m2": {"from": 8.91, "to": 9.28}, "asymmetry": {"from": 0.27, "to": 0.39}, "Vzz_axis": "at right angles to c", "contact_hyperfine_field_T": null}}}, "ground_state": {"method": "r²SCAN", "program": "dft", "energy_above_hull_meV_per_atom": 0, "magnetic_order": "antiferromagnetic", "kind_of_order_is_decided_in_this_method": false}, "notes_on_the_results": {"notes": ["At Sn the calculation gives a contact hyperfine field of zero.", "By Löwdin's projections, Sn's valence shell holds 1.25 s and 2.71 p electrons, of which the p orbital along the axis of Vzz holds 0.83 electrons, and the two across it 0.94 each on average. These counts move charge from anions to cations, so they compare only between sites with like neighbours, and to about 0.03 electron. In our tests an imbalance of under 0.2 electron followed the gradient poorly. In a few test crystals an s electron was worth about +3.6 mm/s of shift, and a p electron −0.4.", "The remaining notes are on the crystal's structure and ground state.", "Learned potentials relaxed some other structures of this formula and put them higher, and DFT didn't calculate them, so one may still be lower.", "The ground state's moments on uranium are the spins alone, without the orbital moments that spin–orbit coupling brings. The real moments on uranium, and their order, may be quite different, and in many such metals they vanish.", "The magnetic order is undecided, since the lowest states are too close to rank with confidence.", "In its magnetic order, a distortion strains the crystal by up to 0.2%, which is averaged out in the structure that is given."]}, "run_times": {"this_property": ["r²SCAN single point with electric field gradients, 2 runs (18 atoms, spin-polarised): 4.4 min (240 k-points) and 10 min (576 k-points) on 16 vCPUs (AMD EPYC).", "r²SCAN single point (18 atoms, 288 k-points, spin-polarised): 7.0 min on 16 vCPUs (AMD EPYC).", "Together these used 5.8 vCPU-hours."]}}